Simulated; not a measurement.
{"series": "A film of wurtzite Al₀.₆₇Sc₀.₃₃N (0001), 8 cation planes thick, at the polar bulk's lattice, on Mo(110) and under a second electrode", "what_changes": "the top electrode", "about": "These values are gathered from the members' own records, and the series may have further members that aren't given here. A pair of members is compared in the methods that have both. The methods disagree on it if two put it in opposite orders, each by more than any stated margin, and it's otherwise too close to tell if one is within that margin. Signs are counted likewise. A percentage is null where the mean size is within the margin. Agreement between methods doesn't show that they're right.", "quantities": [{"quantity": "the electron barrier at the top electrode, with the polarisation pointing towards it, with HSE06's band edges, in eV", "methods_and_checks": ["Each is a shorted, periodic stack at 0 K, relaxed in r²SCAN+rVV10 in VASP from one domain, with interfaces that the learned potential PET-MAD proposed. The other methods are single points on that structure. The electrodes are strained onto the film, by amounts and in cells that can differ between members. An alloy is one ordered arrangement. A stack with an electrode of pure Fe, Co or Ni has collinear spin, and any other has no spin, even if it's magnetic. A barrier is the distance from the Fermi level to the film's band edge, extrapolated to its outermost cations along the straight line of the electrostatic potential at its middle's atoms, whose slope is the field. In a polar (001) fluorite that line is fitted with a tail from each face, which falls to 31% a plane, so its field is the one that the middle would have without the faces' distortions. The values with HSE06's edges are r²SCAN+rVV10's, moved by HSE06's shift of the edge in the film's bulk, so for one bulk their changes are r²SCAN+rVV10's own. These ideal interfaces miss our marks against measured ones, which are rough, oxidised and full of defects. Our 52 barriers with HSE06's edges are a mean of 0.6 eV (28%) off, counting three that we couldn't calculate as wholly wrong, and their changes between electrodes 0.47 eV (94%), with 71% of signs right. In GaN the Fermi level always came out too near the valence band, by up to 1.2 eV. In our own tests, HSE06 in the whole stack differed from its edges alone by a mean of 0.15 eV, and by up to 0.7 (25%). An electrode twice as thick moved two stacks' barriers by up to 0.07 eV (3%), and Quantum ESPRESSO matched VASP's PBEsol barriers to a mean of 0.01 eV (under 1%). Faces of nearly the same energy can have very different barriers, and the search can miss a lower one. Between HfO₂, Hf₀.₅Zr₀.₅O₂ and ZrO₂ on one electrode, beyond the usual shift between those films, 30% of the barriers differed by over 0.25 eV (14% of their mean), and the worst by 2.5 eV, which can reverse the change on switching. So such a difference may come from the face that was found, and not from the film or electrode."], "members": [{"member": "Al(111)", "note": "Its cell has 83 Å², with an electrode strained by up to 4%. It has doubts on a distorted electrode and the k-mesh.", "HSE06's edges on r²SCAN+rVV10's line-up": 1.44}, {"member": "Mo(110)", "note": "Its cell has 83 Å², with an electrode strained by up to 4%.", "HSE06's edges on r²SCAN+rVV10's line-up": 1.77}, {"member": "Ru(0001)", "note": "Its cell has 83 Å², with an electrode strained by up to 5%. It has doubts on the k-mesh.", "HSE06's edges on r²SCAN+rVV10's line-up": 1.94}, {"member": "Ti-ended TiN(111)", "note": "Its cell has 83 Å², with an electrode strained by up to 6%.", "HSE06's edges on r²SCAN+rVV10's line-up": 2.13}, {"member": "W(110)", "note": "Its cell has 83 Å², with an electrode strained by up to 5%. It has doubts on the k-mesh.", "HSE06's edges on r²SCAN+rVV10's line-up": 1.85}]}, {"quantity": "the electron barrier at the top electrode, with the polarisation pointing towards it, in eV", "methods_and_checks": ["Each is a shorted, periodic stack at 0 K, relaxed in r²SCAN+rVV10 in VASP from one domain, with interfaces that the learned potential PET-MAD proposed. The other methods are single points on that structure. The electrodes are strained onto the film, by amounts and in cells that can differ between members. An alloy is one ordered arrangement. A stack with an electrode of pure Fe, Co or Ni has collinear spin, and any other has no spin, even if it's magnetic. A barrier is the distance from the Fermi level to the film's band edge, extrapolated to its outermost cations along the straight line of the electrostatic potential at its middle's atoms, whose slope is the field. In a polar (001) fluorite that line is fitted with a tail from each face, which falls to 31% a plane, so its field is the one that the middle would have without the faces' distortions. These ideal interfaces miss our marks against measured ones, which are rough, oxidised and full of defects. Our 52 barriers with HSE06's edges are a mean of 0.6 eV (28%) off, counting three that we couldn't calculate as wholly wrong, and their changes between electrodes 0.47 eV (94%), with 71% of signs right. In GaN the Fermi level always came out too near the valence band, by up to 1.2 eV. In our own tests, HSE06 in the whole stack differed from its edges alone by a mean of 0.15 eV, and by up to 0.7 (25%). An electrode twice as thick moved two stacks' barriers by up to 0.07 eV (3%), and Quantum ESPRESSO matched VASP's PBEsol barriers to a mean of 0.01 eV (under 1%). Faces of nearly the same energy can have very different barriers, and the search can miss a lower one. Between HfO₂, Hf₀.₅Zr₀.₅O₂ and ZrO₂ on one electrode, beyond the usual shift between those films, 30% of the barriers differed by over 0.25 eV (14% of their mean), and the worst by 2.5 eV, which can reverse the change on switching. So such a difference may come from the face that was found, and not from the film or electrode."], "members": [{"member": "Al(111)", "note": "Its cell has 83 Å², with an electrode strained by up to 4%. It has doubts on a distorted electrode and the k-mesh.", "r²SCAN+rVV10": 1.1, "PBEsol": 0.83, "LDA": 0.76, "RPBE": 0.95, "TASK": 1.49}, {"member": "Mo(110)", "note": "Its cell has 83 Å², with an electrode strained by up to 4%.", "r²SCAN+rVV10": 1.43, "PBEsol": 1.17, "LDA": 1.11, "RPBE": 1.27, "TASK": 1.78}, {"member": "Ru(0001)", "note": "Its cell has 83 Å², with an electrode strained by up to 5%. It has doubts on the k-mesh.", "r²SCAN+rVV10": 1.6, "PBEsol": 1.34, "LDA": 1.29, "RPBE": 1.44, "TASK": 2.0}, {"member": "Ti-ended TiN(111)", "note": "Its cell has 83 Å², with an electrode strained by up to 6%.", "r²SCAN+rVV10": 1.79, "PBEsol": 1.5, "LDA": 1.44, "RPBE": 1.61, "TASK": 2.14}, {"member": "W(110)", "note": "Its cell has 83 Å², with an electrode strained by up to 5%. It has doubts on the k-mesh.", "r²SCAN+rVV10": 1.51, "PBEsol": 1.24, "LDA": 1.18, "RPBE": 1.35, "TASK": 1.88}], "agreement": {"margin": 0.05, "all methods": {"on_each_member's_sign": {"agree": 5, "disagree": 0}, "on_each_pair's_order": {"agree": 10, "disagree": 0}}, "PBEsol against r²SCAN+rVV10": {"on_each_member's_sign": {"agree": 5, "disagree": 0}, "on_each_pair's_order": {"agree": 10, "disagree": 0}, "mean_difference": -0.27, "mean_absolute_difference_as_percent_of_the_mean_size": 18.2, "mean_absolute_difference_in_changes_between_members_as_percent_of_their_mean_size": 4.5}, "LDA against r²SCAN+rVV10": {"on_each_member's_sign": {"agree": 5, "disagree": 0}, "on_each_pair's_order": {"agree": 10, "disagree": 0}, "mean_difference": -0.33, "mean_absolute_difference_as_percent_of_the_mean_size": 22.2, "mean_absolute_difference_in_changes_between_members_as_percent_of_their_mean_size": 6.5}, "RPBE against r²SCAN+rVV10": {"on_each_member's_sign": {"agree": 5, "disagree": 0}, "on_each_pair's_order": {"agree": 10, "disagree": 0}, "mean_difference": -0.162, "mean_absolute_difference_as_percent_of_the_mean_size": 10.9, "mean_absolute_difference_in_changes_between_members_as_percent_of_their_mean_size": 3.9}, "TASK against r²SCAN+rVV10": {"on_each_member's_sign": {"agree": 5, "disagree": 0}, "on_each_pair's_order": {"agree": 10, "disagree": 0}, "mean_difference": 0.372, "mean_absolute_difference_as_percent_of_the_mean_size": 25.0, "mean_absolute_difference_in_changes_between_members_as_percent_of_their_mean_size": 9.0}}}, {"quantity": "the electron barrier at the top electrode, with the polarisation pointing away from it, with HSE06's band edges, in eV", "methods_and_checks": ["Each is a shorted, periodic stack at 0 K, relaxed in r²SCAN+rVV10 in VASP from one domain, with interfaces that the learned potential PET-MAD proposed. The other methods are single points on that structure. The electrodes are strained onto the film, by amounts and in cells that can differ between members. An alloy is one ordered arrangement. A stack with an electrode of pure Fe, Co or Ni has collinear spin, and any other has no spin, even if it's magnetic. A barrier is the distance from the Fermi level to the film's band edge, extrapolated to its outermost cations along the straight line of the electrostatic potential at its middle's atoms, whose slope is the field. In a polar (001) fluorite that line is fitted with a tail from each face, which falls to 31% a plane, so its field is the one that the middle would have without the faces' distortions. The values with HSE06's edges are r²SCAN+rVV10's, moved by HSE06's shift of the edge in the film's bulk, so for one bulk their changes are r²SCAN+rVV10's own. These ideal interfaces miss our marks against measured ones, which are rough, oxidised and full of defects. Our 52 barriers with HSE06's edges are a mean of 0.6 eV (28%) off, counting three that we couldn't calculate as wholly wrong, and their changes between electrodes 0.47 eV (94%), with 71% of signs right. In GaN the Fermi level always came out too near the valence band, by up to 1.2 eV. In our own tests, HSE06 in the whole stack differed from its edges alone by a mean of 0.15 eV, and by up to 0.7 (25%). An electrode twice as thick moved two stacks' barriers by up to 0.07 eV (3%), and Quantum ESPRESSO matched VASP's PBEsol barriers to a mean of 0.01 eV (under 1%). Faces of nearly the same energy can have very different barriers, and the search can miss a lower one. Between HfO₂, Hf₀.₅Zr₀.₅O₂ and ZrO₂ on one electrode, beyond the usual shift between those films, 30% of the barriers differed by over 0.25 eV (14% of their mean), and the worst by 2.5 eV, which can reverse the change on switching. So such a difference may come from the face that was found, and not from the film or electrode."], "members": [{"member": "Al(111)", "note": "Its cell has 83 Å², with an electrode strained by up to 4%. It has doubts on a distorted electrode and the k-mesh.", "HSE06's edges on r²SCAN+rVV10's line-up": 1.34}, {"member": "Mo(110)", "note": "Its cell has 83 Å², with an electrode strained by up to 4%.", "HSE06's edges on r²SCAN+rVV10's line-up": 1.4}, {"member": "Ru(0001)", "note": "Its cell has 83 Å², with an electrode strained by up to 5%. It has doubts on the k-mesh.", "HSE06's edges on r²SCAN+rVV10's line-up": 1.91}, {"member": "Ti-ended TiN(111)", "note": "Its cell has 83 Å², with an electrode strained by up to 6%.", "HSE06's edges on r²SCAN+rVV10's line-up": 1.02}, {"member": "W(110)", "note": "Its cell has 83 Å², with an electrode strained by up to 5%. It has doubts on the k-mesh.", "HSE06's edges on r²SCAN+rVV10's line-up": 1.3}]}, {"quantity": "the electron barrier at the top electrode, with the polarisation pointing away from it, in eV", "methods_and_checks": ["Each is a shorted, periodic stack at 0 K, relaxed in r²SCAN+rVV10 in VASP from one domain, with interfaces that the learned potential PET-MAD proposed. The other methods are single points on that structure. The electrodes are strained onto the film, by amounts and in cells that can differ between members. An alloy is one ordered arrangement. A stack with an electrode of pure Fe, Co or Ni has collinear spin, and any other has no spin, even if it's magnetic. A barrier is the distance from the Fermi level to the film's band edge, extrapolated to its outermost cations along the straight line of the electrostatic potential at its middle's atoms, whose slope is the field. In a polar (001) fluorite that line is fitted with a tail from each face, which falls to 31% a plane, so its field is the one that the middle would have without the faces' distortions. These ideal interfaces miss our marks against measured ones, which are rough, oxidised and full of defects. Our 52 barriers with HSE06's edges are a mean of 0.6 eV (28%) off, counting three that we couldn't calculate as wholly wrong, and their changes between electrodes 0.47 eV (94%), with 71% of signs right. In GaN the Fermi level always came out too near the valence band, by up to 1.2 eV. In our own tests, HSE06 in the whole stack differed from its edges alone by a mean of 0.15 eV, and by up to 0.7 (25%). An electrode twice as thick moved two stacks' barriers by up to 0.07 eV (3%), and Quantum ESPRESSO matched VASP's PBEsol barriers to a mean of 0.01 eV (under 1%). Faces of nearly the same energy can have very different barriers, and the search can miss a lower one. Between HfO₂, Hf₀.₅Zr₀.₅O₂ and ZrO₂ on one electrode, beyond the usual shift between those films, 30% of the barriers differed by over 0.25 eV (14% of their mean), and the worst by 2.5 eV, which can reverse the change on switching. So such a difference may come from the face that was found, and not from the film or electrode."], "members": [{"member": "Al(111)", "note": "Its cell has 83 Å², with an electrode strained by up to 4%. It has doubts on a distorted electrode and the k-mesh.", "r²SCAN+rVV10": 1.01, "PBEsol": 0.77, "LDA": 0.72, "RPBE": 0.89, "TASK": 1.33}, {"member": "Mo(110)", "note": "Its cell has 83 Å², with an electrode strained by up to 4%.", "r²SCAN+rVV10": 1.06, "PBEsol": 0.82, "LDA": 0.79, "RPBE": 0.92, "TASK": 1.39}, {"member": "Ru(0001)", "note": "Its cell has 83 Å², with an electrode strained by up to 5%. It has doubts on the k-mesh.", "r²SCAN+rVV10": 1.57, "PBEsol": 1.27, "LDA": 1.23, "RPBE": 1.37, "TASK": 1.98}, {"member": "Ti-ended TiN(111)", "note": "Its cell has 83 Å², with an electrode strained by up to 6%.", "r²SCAN+rVV10": 0.68, "PBEsol": 0.51, "LDA": 0.48, "RPBE": 0.59, "TASK": 0.92}, {"member": "W(110)", "note": "Its cell has 83 Å², with an electrode strained by up to 5%. It has doubts on the k-mesh.", "r²SCAN+rVV10": 0.96, "PBEsol": 0.74, "LDA": 0.7, "RPBE": 0.83, "TASK": 1.29}], "agreement": {"margin": 0.05, "all methods": {"on_each_member's_sign": {"agree": 5, "disagree": 0}, "on_each_pair's_order": {"agree": 8, "disagree": 0, "too_close_to_tell": 2}}, "PBEsol against r²SCAN+rVV10": {"on_each_member's_sign": {"agree": 5, "disagree": 0}, "on_each_pair's_order": {"agree": 8, "disagree": 0, "too_close_to_tell": 2}, "mean_difference": -0.234, "mean_absolute_difference_as_percent_of_the_mean_size": 22.2, "mean_absolute_difference_in_changes_between_members_as_percent_of_their_mean_size": 14.9}, "LDA against r²SCAN+rVV10": {"on_each_member's_sign": {"agree": 5, "disagree": 0}, "on_each_pair's_order": {"agree": 8, "disagree": 0, "too_close_to_tell": 2}, "mean_difference": -0.272, "mean_absolute_difference_as_percent_of_the_mean_size": 25.8, "mean_absolute_difference_in_changes_between_members_as_percent_of_their_mean_size": 16.5}, "RPBE against r²SCAN+rVV10": {"on_each_member's_sign": {"agree": 5, "disagree": 0}, "on_each_pair's_order": {"agree": 8, "disagree": 0, "too_close_to_tell": 2}, "mean_difference": -0.136, "mean_absolute_difference_as_percent_of_the_mean_size": 12.9, "mean_absolute_difference_in_changes_between_members_as_percent_of_their_mean_size": 12.8}, "TASK against r²SCAN+rVV10": {"on_each_member's_sign": {"agree": 5, "disagree": 0}, "on_each_pair's_order": {"agree": 8, "disagree": 0, "too_close_to_tell": 2}, "mean_difference": 0.326, "mean_absolute_difference_as_percent_of_the_mean_size": 30.9, "mean_absolute_difference_in_changes_between_members_as_percent_of_their_mean_size": 18.6}}}, {"quantity": "the upward polarisation in the film's middle, as a share of the bulk's at the same strain, after relaxing from the upward state", "methods_and_checks": ["Each is a shorted, periodic stack at 0 K, relaxed in r²SCAN+rVV10 in VASP from one domain, with interfaces that the learned potential PET-MAD proposed. The other methods are single points on that structure. The electrodes are strained onto the film, by amounts and in cells that can differ between members. An alloy is one ordered arrangement. A stack with an electrode of pure Fe, Co or Ni has collinear spin, and any other has no spin, even if it's magnetic. The barriers' changes on switching also miss our mark. Eight are a mean of 0.7 eV (130%) from measured ones, which is worse than guessing no change. SrRuO₃'s screening length on BaTiO₃ is 2.1 and 3.4 times two measured ones. An electrode twice as thick moved two stacks' changes by 0.05 eV (14 and 10%). Faces of nearly the same energy can have very different barriers, and the search can miss a lower one. Between HfO₂, Hf₀.₅Zr₀.₅O₂ and ZrO₂ on one electrode, beyond the usual shift between those films, 30% of the barriers differed by over 0.25 eV (14% of their mean), and the worst by 2.5 eV, which can reverse the change on switching. So such a difference may come from the face that was found, and not from the film or electrode."], "members": [{"member": "Al(111)", "note": "Its cell has 83 Å², with an electrode strained by up to 4%. It has doubts on a distorted electrode and the k-mesh.", "r²SCAN+rVV10": 1.01}, {"member": "Mo(110)", "note": "Its cell has 83 Å², with an electrode strained by up to 4%.", "r²SCAN+rVV10": 1.03}, {"member": "Ru(0001)", "note": "Its cell has 83 Å², with an electrode strained by up to 5%. It has doubts on the k-mesh.", "r²SCAN+rVV10": 1.03}, {"member": "Ti-ended TiN(111)", "note": "Its cell has 83 Å², with an electrode strained by up to 6%.", "r²SCAN+rVV10": 1.04}, {"member": "W(110)", "note": "Its cell has 83 Å², with an electrode strained by up to 5%. It has doubts on the k-mesh.", "r²SCAN+rVV10": 1.03}]}, {"quantity": "the downward polarisation in the film's middle, as a share of the bulk's at the same strain, after relaxing from the downward state", "methods_and_checks": ["Each is a shorted, periodic stack at 0 K, relaxed in r²SCAN+rVV10 in VASP from one domain, with interfaces that the learned potential PET-MAD proposed. The other methods are single points on that structure. The electrodes are strained onto the film, by amounts and in cells that can differ between members. An alloy is one ordered arrangement. A stack with an electrode of pure Fe, Co or Ni has collinear spin, and any other has no spin, even if it's magnetic. The barriers' changes on switching also miss our mark. Eight are a mean of 0.7 eV (130%) from measured ones, which is worse than guessing no change. SrRuO₃'s screening length on BaTiO₃ is 2.1 and 3.4 times two measured ones. An electrode twice as thick moved two stacks' changes by 0.05 eV (14 and 10%). Faces of nearly the same energy can have very different barriers, and the search can miss a lower one. Between HfO₂, Hf₀.₅Zr₀.₅O₂ and ZrO₂ on one electrode, beyond the usual shift between those films, 30% of the barriers differed by over 0.25 eV (14% of their mean), and the worst by 2.5 eV, which can reverse the change on switching. So such a difference may come from the face that was found, and not from the film or electrode."], "members": [{"member": "Al(111)", "note": "Its cell has 83 Å², with an electrode strained by up to 4%. It has doubts on a distorted electrode and the k-mesh.", "r²SCAN+rVV10": 1.03}, {"member": "Ru(0001)", "note": "Its cell has 83 Å², with an electrode strained by up to 5%. It has doubts on the k-mesh.", "r²SCAN+rVV10": 0.99}, {"member": "Ti-ended TiN(111)", "note": "Its cell has 83 Å², with an electrode strained by up to 6%.", "r²SCAN+rVV10": 1.04}, {"member": "W(110)", "note": "Its cell has 83 Å², with an electrode strained by up to 5%. It has doubts on the k-mesh.", "r²SCAN+rVV10": 1.03}]}, {"quantity": "the top electrode's electron barrier with the polarisation pointing away from it, less that with it pointing towards it, in eV", "methods_and_checks": ["Each is a shorted, periodic stack at 0 K, relaxed in r²SCAN+rVV10 in VASP from one domain, with interfaces that the learned potential PET-MAD proposed. The other methods are single points on that structure. The electrodes are strained onto the film, by amounts and in cells that can differ between members. An alloy is one ordered arrangement. A stack with an electrode of pure Fe, Co or Ni has collinear spin, and any other has no spin, even if it's magnetic. A barrier is the distance from the Fermi level to the film's band edge, extrapolated to its outermost cations along the straight line of the electrostatic potential at its middle's atoms, whose slope is the field. In a polar (001) fluorite that line is fitted with a tail from each face, which falls to 31% a plane, so its field is the one that the middle would have without the faces' distortions. A cubic electrode on a perovskite starts from one registry in both polarities, and otherwise each polarity has its own lowest interfaces. A change in their bonding can outweigh the imperfect screening, and reverse the sign. The barriers' changes on switching also miss our mark. Eight are a mean of 0.7 eV (130%) from measured ones, which is worse than guessing no change. SrRuO₃'s screening length on BaTiO₃ is 2.1 and 3.4 times two measured ones. An electrode twice as thick moved two stacks' changes by 0.05 eV (14 and 10%). Faces of nearly the same energy can have very different barriers, and the search can miss a lower one. Between HfO₂, Hf₀.₅Zr₀.₅O₂ and ZrO₂ on one electrode, beyond the usual shift between those films, 30% of the barriers differed by over 0.25 eV (14% of their mean), and the worst by 2.5 eV, which can reverse the change on switching. So such a difference may come from the face that was found, and not from the film or electrode."], "members": [{"member": "Al(111)", "note": "Its cell has 83 Å², with an electrode strained by up to 4%. It has doubts on a distorted electrode and the k-mesh.", "r²SCAN+rVV10": -0.09, "PBEsol": -0.05, "LDA": -0.04, "RPBE": -0.06, "TASK": -0.16}, {"member": "Mo(110)", "note": "Its cell has 83 Å², with an electrode strained by up to 4%.", "r²SCAN+rVV10": -0.37, "PBEsol": -0.34, "LDA": -0.32, "RPBE": -0.35, "TASK": -0.4}, {"member": "Ru(0001)", "note": "Its cell has 83 Å², with an electrode strained by up to 5%. It has doubts on the k-mesh.", "r²SCAN+rVV10": -0.03, "PBEsol": -0.07, "LDA": -0.06, "RPBE": -0.06, "TASK": -0.02}, {"member": "Ti-ended TiN(111)", "note": "Its cell has 83 Å², with an electrode strained by up to 6%.", "r²SCAN+rVV10": -1.11, "PBEsol": -0.99, "LDA": -0.96, "RPBE": -1.03, "TASK": -1.22}, {"member": "W(110)", "note": "Its cell has 83 Å², with an electrode strained by up to 5%. It has doubts on the k-mesh.", "r²SCAN+rVV10": -0.55, "PBEsol": -0.5, "LDA": -0.48, "RPBE": -0.52, "TASK": -0.59}], "agreement": {"margin": 0.05, "all methods": {"on_each_member's_sign": {"agree": 3, "disagree": 0, "too_close_to_tell": 2}, "on_each_pair's_order": {"agree": 9, "disagree": 0, "too_close_to_tell": 1}}, "PBEsol against r²SCAN+rVV10": {"on_each_member's_sign": {"agree": 3, "disagree": 0, "too_close_to_tell": 2}, "on_each_pair's_order": {"agree": 9, "disagree": 0, "too_close_to_tell": 1}, "mean_difference": 0.04, "mean_absolute_difference_as_percent_of_the_mean_size": 13.0, "mean_absolute_difference_in_changes_between_members_as_percent_of_their_mean_size": 13.0}, "LDA against r²SCAN+rVV10": {"on_each_member's_sign": {"agree": 3, "disagree": 0, "too_close_to_tell": 2}, "on_each_pair's_order": {"agree": 9, "disagree": 0, "too_close_to_tell": 1}, "mean_difference": 0.058, "mean_absolute_difference_as_percent_of_the_mean_size": 16.3, "mean_absolute_difference_in_changes_between_members_as_percent_of_their_mean_size": 14.5}, "RPBE against r²SCAN+rVV10": {"on_each_member's_sign": {"agree": 4, "disagree": 0, "too_close_to_tell": 1}, "on_each_pair's_order": {"agree": 9, "disagree": 0, "too_close_to_tell": 1}, "mean_difference": 0.026, "mean_absolute_difference_as_percent_of_the_mean_size": 8.8, "mean_absolute_difference_in_changes_between_members_as_percent_of_their_mean_size": 8.8}, "TASK against r²SCAN+rVV10": {"on_each_member's_sign": {"agree": 4, "disagree": 0, "too_close_to_tell": 1}, "on_each_pair's_order": {"agree": 10, "disagree": 0}, "mean_difference": -0.048, "mean_absolute_difference_as_percent_of_the_mean_size": 12.1, "mean_absolute_difference_in_changes_between_members_as_percent_of_their_mean_size": 10.7}}}, {"quantity": "the top electrode's effective screening length, in Å", "methods_and_checks": ["Each is a shorted, periodic stack at 0 K, relaxed in r²SCAN+rVV10 in VASP from one domain, with interfaces that the learned potential PET-MAD proposed. The other methods are single points on that structure. The electrodes are strained onto the film, by amounts and in cells that can differ between members. An alloy is one ordered arrangement. A stack with an electrode of pure Fe, Co or Ni has collinear spin, and any other has no spin, even if it's magnetic. A barrier is the distance from the Fermi level to the film's band edge, extrapolated to its outermost cations along the straight line of the electrostatic potential at its middle's atoms, whose slope is the field. In a polar (001) fluorite that line is fitted with a tail from each face, which falls to 31% a plane, so its field is the one that the middle would have without the faces' distortions. The effective screening length is ε₀ times the barrier's change on switching, over the displacement field's. A cubic electrode on a perovskite starts from one registry in both polarities, and otherwise each polarity has its own lowest interfaces. A change in their bonding can outweigh the imperfect screening, and reverse the sign. The barriers' changes on switching also miss our mark. Eight are a mean of 0.7 eV (130%) from measured ones, which is worse than guessing no change. SrRuO₃'s screening length on BaTiO₃ is 2.1 and 3.4 times two measured ones. An electrode twice as thick moved two stacks' changes by 0.05 eV (14 and 10%). Faces of nearly the same energy can have very different barriers, and the search can miss a lower one. Between HfO₂, Hf₀.₅Zr₀.₅O₂ and ZrO₂ on one electrode, beyond the usual shift between those films, 30% of the barriers differed by over 0.25 eV (14% of their mean), and the worst by 2.5 eV, which can reverse the change on switching. So such a difference may come from the face that was found, and not from the film or electrode."], "members": [{"member": "Al(111)", "note": "Its cell has 83 Å², with an electrode strained by up to 4%. It has doubts on a distorted electrode and the k-mesh.", "r²SCAN+rVV10": -0.004}, {"member": "Mo(110)", "note": "Its cell has 83 Å², with an electrode strained by up to 4%.", "r²SCAN+rVV10": -0.015}, {"member": "Ru(0001)", "note": "Its cell has 83 Å², with an electrode strained by up to 5%. It has doubts on the k-mesh.", "r²SCAN+rVV10": -0.001}, {"member": "Ti-ended TiN(111)", "note": "Its cell has 83 Å², with an electrode strained by up to 6%.", "r²SCAN+rVV10": -0.044}, {"member": "W(110)", "note": "Its cell has 83 Å², with an electrode strained by up to 5%. It has doubts on the k-mesh.", "r²SCAN+rVV10": -0.022}]}, {"quantity": "the built-in voltage, as the top's electron barrier less the bottom's at no displacement field, in V", "methods_and_checks": ["Each is a shorted, periodic stack at 0 K, relaxed in r²SCAN+rVV10 in VASP from one domain, with interfaces that the learned potential PET-MAD proposed. The other methods are single points on that structure. The electrodes are strained onto the film, by amounts and in cells that can differ between members. An alloy is one ordered arrangement. A stack with an electrode of pure Fe, Co or Ni has collinear spin, and any other has no spin, even if it's magnetic. A barrier is the distance from the Fermi level to the film's band edge, extrapolated to its outermost cations along the straight line of the electrostatic potential at its middle's atoms, whose slope is the field. In a polar (001) fluorite that line is fitted with a tail from each face, which falls to 31% a plane, so its field is the one that the middle would have without the faces' distortions. The four built-in voltages that we checked against measurements were a mean of 1.3 V (about 190%) off, and two had the wrong sign. Faces of nearly the same energy can have very different barriers, and the search can miss a lower one. Between HfO₂, Hf₀.₅Zr₀.₅O₂ and ZrO₂ on one electrode, beyond the usual shift between those films, 30% of the barriers differed by over 0.25 eV (14% of their mean), and the worst by 2.5 eV, which can reverse the change on switching. So such a difference may come from the face that was found, and not from the film or electrode."], "members": [{"member": "Al(111)", "note": "Its cell has 83 Å², with an electrode strained by up to 4%. It has doubts on a distorted electrode and the k-mesh.", "r²SCAN+rVV10": -0.18, "PBEsol": -0.19, "LDA": -0.2, "RPBE": -0.17, "TASK": -0.17}, {"member": "Ru(0001)", "note": "Its cell has 83 Å², with an electrode strained by up to 5%. It has doubts on the k-mesh.", "r²SCAN+rVV10": 0.37, "PBEsol": 0.33, "LDA": 0.33, "RPBE": 0.33, "TASK": 0.42}, {"member": "Ti-ended TiN(111)", "note": "Its cell has 83 Å², with an electrode strained by up to 6%.", "r²SCAN+rVV10": -0.05, "PBEsol": -0.03, "LDA": -0.03, "RPBE": -0.03, "TASK": -0.09}, {"member": "W(110)", "note": "Its cell has 83 Å², with an electrode strained by up to 5%. It has doubts on the k-mesh.", "r²SCAN+rVV10": -0.02, "PBEsol": -0.02, "LDA": -0.02, "RPBE": -0.02, "TASK": -0.01}], "agreement": {"margin": 0.05, "all methods": {"on_each_member's_sign": {"agree": 2, "disagree": 0, "too_close_to_tell": 2}, "on_each_pair's_order": {"agree": 5, "disagree": 0, "too_close_to_tell": 1}}, "PBEsol against r²SCAN+rVV10": {"on_each_member's_sign": {"agree": 2, "disagree": 0, "too_close_to_tell": 2}, "on_each_pair's_order": {"agree": 5, "disagree": 0, "too_close_to_tell": 1}, "mean_difference": -0.0075, "mean_absolute_difference_as_percent_of_the_mean_size": 11.3, "mean_absolute_difference_in_changes_between_members_as_percent_of_their_mean_size": 11.3}, "LDA against r²SCAN+rVV10": {"on_each_member's_sign": {"agree": 2, "disagree": 0, "too_close_to_tell": 2}, "on_each_pair's_order": {"agree": 5, "disagree": 0, "too_close_to_tell": 1}, "mean_difference": -0.01, "mean_absolute_difference_as_percent_of_the_mean_size": 12.9, "mean_absolute_difference_in_changes_between_members_as_percent_of_their_mean_size": 11.9}, "RPBE against r²SCAN+rVV10": {"on_each_member's_sign": {"agree": 2, "disagree": 0, "too_close_to_tell": 2}, "on_each_pair's_order": {"agree": 5, "disagree": 0, "too_close_to_tell": 1}, "mean_difference": -0.0025, "mean_absolute_difference_as_percent_of_the_mean_size": 11.3, "mean_absolute_difference_in_changes_between_members_as_percent_of_their_mean_size": 11.3}, "TASK against r²SCAN+rVV10": {"on_each_member's_sign": {"agree": 2, "disagree": 0, "too_close_to_tell": 2}, "on_each_pair's_order": {"agree": 5, "disagree": 0, "too_close_to_tell": 1}, "mean_difference": 0.0075, "mean_absolute_difference_as_percent_of_the_mean_size": 17.7, "mean_absolute_difference_in_changes_between_members_as_percent_of_their_mean_size": 16.1}}}, {"quantity": "the energy polarised upwards less downwards, in J/m²", "methods_and_checks": ["Each is a shorted, periodic stack at 0 K, relaxed in r²SCAN+rVV10 in VASP from one domain, with interfaces that the learned potential PET-MAD proposed. The other methods are single points on that structure. The electrodes are strained onto the film, by amounts and in cells that can differ between members. An alloy is one ordered arrangement. A stack with an electrode of pure Fe, Co or Ni has collinear spin, and any other has no spin, even if it's magnetic. These energies have no measured values to be checked against. Faces of nearly the same energy can have very different barriers, and the search can miss a lower one. Between HfO₂, Hf₀.₅Zr₀.₅O₂ and ZrO₂ on one electrode, beyond the usual shift between those films, 30% of the barriers differed by over 0.25 eV (14% of their mean), and the worst by 2.5 eV, which can reverse the change on switching. So such a difference may come from the face that was found, and not from the film or electrode."], "members": [{"member": "Al(111)", "note": "Its cell has 83 Å², with an electrode strained by up to 4%. It has doubts on a distorted electrode and the k-mesh.", "r²SCAN+rVV10": 0.2, "PBEsol": 0.12, "LDA": 0.1, "RPBE": 0.31}, {"member": "Ru(0001)", "note": "Its cell has 83 Å², with an electrode strained by up to 5%. It has doubts on the k-mesh.", "r²SCAN+rVV10": -0.58, "PBEsol": -0.6, "LDA": -0.59, "RPBE": -0.61}, {"member": "Ti-ended TiN(111)", "note": "Its cell has 83 Å², with an electrode strained by up to 6%.", "r²SCAN+rVV10": 0.83, "PBEsol": 0.87, "LDA": 0.95, "RPBE": 0.8}, {"member": "W(110)", "note": "Its cell has 83 Å², with an electrode strained by up to 5%. It has doubts on the k-mesh.", "r²SCAN+rVV10": -0.21, "PBEsol": -0.18, "LDA": -0.17, "RPBE": -0.21}], "agreement": {"margin": 0.03, "all methods": {"on_each_member's_sign": {"agree": 4, "disagree": 0}, "on_each_pair's_order": {"agree": 6, "disagree": 0}}, "PBEsol against r²SCAN+rVV10": {"on_each_member's_sign": {"agree": 4, "disagree": 0}, "on_each_pair's_order": {"agree": 6, "disagree": 0}, "mean_difference": -0.0075, "mean_absolute_difference_as_percent_of_the_mean_size": 9.3, "mean_absolute_difference_in_changes_between_members_as_percent_of_their_mean_size": 8.8}, "LDA against r²SCAN+rVV10": {"on_each_member's_sign": {"agree": 4, "disagree": 0}, "on_each_pair's_order": {"agree": 6, "disagree": 0}, "mean_difference": 0.0125, "mean_absolute_difference_as_percent_of_the_mean_size": 14.8, "mean_absolute_difference_in_changes_between_members_as_percent_of_their_mean_size": 15.3}, "RPBE against r²SCAN+rVV10": {"on_each_member's_sign": {"agree": 4, "disagree": 0}, "on_each_pair's_order": {"agree": 6, "disagree": 0}, "mean_difference": 0.0125, "mean_absolute_difference_as_percent_of_the_mean_size": 9.3, "mean_absolute_difference_in_changes_between_members_as_percent_of_their_mean_size": 9.7}}}]}